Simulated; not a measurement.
{"formula": "MnPdAuAl", "space_group": "F-43m", "property": "magnetocrystalline anisotropy and orbital moments", "method": {"name": "r²SCAN with spin–orbit coupling, by second variation with a local stand-in for r²SCAN's exchange–correlation kernel in the spins' response", "program": "dft", "known_error": "We haven't tested its orbital moments against measurements."}, "notes": ["Orbital moments are means over a site's atoms, within atomic spheres, in second variation, and positive where parallel to the atom's spin.", "The finest k-mesh has 729 points, with 47 empty bands and a smearing of 0.1 eV.", "The remaining notes are on the crystal's structure and ground state.", "r²SCAN can give a metal moments that are too large, or that the real one lacks, and can choose the wrong order."], "values": {"anisotropy_constant_MJ_per_m3": null, "spin_magnetisation_T": 0.84, "orbital_moments_μB": {"spins along a": {"Mn": -0.004, "Pd": 0.008, "Au": 0.026}}}, "structure": {"cell": {"a": 6.257}, "sites": [["Mn", "4a", 0, 0, 0], ["Pd", "4c", 0.25, 0.25, 0.25], ["Au", "4d", 0.75, 0.75, 0.75], ["Al", "4b", 0.5, 0.5, 0.5]], "relaxed_in": "r²SCAN", "starting_structure": "a calculated one from the Alexandria database"}, "ground_state": {"method": "r²SCAN", "program": "dft", "energy_above_hull_meV_per_atom": 87, "magnetic_order": "ferromagnetic"}, "notes_on_the_results": {"notes": ["Spin–orbit coupling is added to the collinear state by second variation. In r²SCAN the spin moments within atomic spheres are Mn 4.13, Pd 0.13, Au 0.07 μB.", "The crystal and its order are cubic, so to second order in the coupling no direction is favoured. The fourth-order constant that is left isn't calculated. In a metal it is usually some hundredths of a MJ/m³, but can be much more where an atom has a large orbital moment."]}, "run_times": {"this_property": ["r²SCAN single point with force-theorem magnetic anisotropy (4 atoms, 9×9×9 k-mesh, spin-polarised): 25 s on 4 vCPUs (Intel Xeon)."]}}